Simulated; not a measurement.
{"material": "amorphous Sn₆₉Ga₃₁ oxide", "nominal_atomic_percent": {"Ga": 10.9, "O": 64.85, "Sn": 24.25}, "how_its_cells_were_made": "The learned potential PET-MAD-S 1.6 cooled 6 melts of about 99 atoms (starting temperature 3200 to 3700 K) at 71 to 82 K/ps, with its pressure corrected to DFT's, to 45% of their starting temperature, and then to 300 K in a few ps. VASP, in r²SCAN+rVV10 without spin, then relaxed each glass's atoms and volume at 0 K. Springs kept the hot anions from pairing. So fast a quench leaves more disorder than a real glass has, and the composition may really crystallise or unmix.", "cell": "Number 2 of 6. One cell's values scatter about the glass's.", "atoms_in_the_cell": {"Ga": 12, "O": 66, "Sn": 24}, "structure": {"method": "A learned potential's quench, last relaxed in r²SCAN+rVV10 by our DFT code.", "cubic_cell_side_angstrom": 10.871, "positions_angstrom": {"Ga": [[2.5, 7.02, 10.68], [1.67, 1.38, 9.13], [4.59, 4.67, 10.33], [10.31, 6.38, 2.86], [10.61, 9.45, 10.31], [8.23, 6.7, 6.51], [5.96, 1.75, 5.63], [4.64, 9.11, 6.14], [3.56, 3.42, 7.49], [5.95, 2.42, 8.96], [9.62, 4.62, 0.13], [9.81, 9.69, 2.39]], "O": [[9.37, 5.27, 6.29], [0.57, 6.26, 4.34], [4.35, 4.79, 4.53], [5.81, 8.48, 4.81], [1.66, 7.57, 6.56], [0.01, 5.38, 1.4], [8.64, 5.72, 3.32], [8.36, 10.06, 9.34], [5.95, 8.99, 10.28], [9.18, 9.29, 0.68], [2.07, 9.72, 3.42], [1.15, 5.64, 8.41], [5.23, 6.45, 10.35], [5.27, 10.86, 5.42], [0.58, 2.46, 2.28], [5.31, 0.55, 9.68], [8.6, 8.49, 6.36], [4.01, 4.93, 8.47], [0.26, 9.47, 5.67], [6.91, 5.84, 5.46], [1.93, 1.45, 4.84], [10.09, 1.16, 6.04], [10.85, 3.31, 10.69], [4.5, 10.34, 2.89], [2.07, 1.96, 0.03], [9.21, 2.91, 3.78], [3.11, 7.92, 9.08], [8.23, 3.83, 1.15], [9.99, 3.14, 8.08], [7.1, 1.04, 3.88], [5.06, 2.37, 7.28], [10.83, 8.92, 8.59], [8.33, 9.4, 3.75], [3.4, 10.4, 0.23], [6.72, 3.72, 3.4], [8.94, 0.99, 1.14], [7.46, 2.83, 6.09], [2.59, 4.3, 2.71], [5.46, 9.48, 7.74], [7.84, 0.05, 6.64], [0.58, 3.77, 5.18], [3.04, 6.98, 4.15], [6.66, 9.35, 1.76], [2.59, 4.73, 6.4], [7.3, 7.21, 8.08], [4.53, 2.21, 4.55], [1.16, 8.21, 0.24], [2.72, 5.2, 0.04], [3.58, 7.84, 1.17], [5.3, 4.34, 1.33], [6.4, 1.23, 1.09], [6.37, 4.23, 9.5], [4.44, 7.19, 6.54], [7.45, 6.71, 0.71], [0.07, 0.55, 9.68], [2.93, 9.73, 5.86], [3.65, 1.95, 2.14], [9.09, 5.61, 9.63], [2.57, 10.67, 8.47], [7.63, 1.75, 9.0], [0.53, 10.44, 1.24], [10.77, 8.19, 2.95], [4.36, 2.82, 10.01], [1.91, 2.68, 7.88], [5.78, 6.66, 2.76], [10.17, 0.24, 3.6]], "Sn": [[2.19, 5.08, 4.48], [5.62, 7.77, 1.01], [7.85, 2.16, 2.37], [1.52, 3.9, 1.06], [5.11, 6.6, 4.7], [4.55, 3.49, 3.02], [0.13, 1.98, 4.27], [6.35, 10.05, 3.63], [2.26, 9.38, 1.51], [0.44, 4.24, 7.21], [3.43, 0.39, 4.3], [9.3, 10.25, 5.3], [8.22, 4.32, 4.88], [7.07, 5.25, 2.03], [1.42, 8.17, 4.56], [8.72, 1.83, 7.4], [7.42, 10.48, 0.17], [7.45, 9.28, 7.84], [1.39, 9.39, 7.37], [0.01, 1.41, 0.64], [7.18, 6.0, 9.65], [4.36, 1.32, 0.46], [2.91, 6.39, 7.64], [4.27, 9.71, 9.35]]}}, "density": {"method": "The volume that VASP's r²SCAN+rVV10 gave after the learned potential's quench.", "known_error": "It was 4% from the measured density (root mean square) in 45 oxide glasses and dense films.", "g_per_cm3": 6.13}, "thermal_conductivity": {"method": "Calculated by the harmonic theory of Allen and Feldman, in r²SCAN+rVV10 without spin, by our plane-wave PAW DFT code. That relaxed the cell's atoms again at its volume, to 0.003 eV/Å, and found its force constants by perturbation theory, at 500 eV and Γ. They were interpolated to 4×4×4 wavevectors, with the long-ranged forces of the Born charges. A mode's diffusivity sums its couplings to the others by the heat flux, and we gave that sum's delta function a Gaussian's standard deviation of 1.1 meV, which is four spacings of the lower half of the modes. The modes have Bose–Einstein statistics, and the structure is frozen at every temperature. Anharmonicity, the long free paths of sound waves, any electrons' heat and a film's interfaces are left out.", "known_error": "It usually reads low, and it failed its check on films. For about 55 bulk oxide glasses at room temperature, it gave a median 0.8 of the measured value, and 0.65 to 1.1 for eight in ten. About a quarter of those were measured as diffusivities, which we multiplied by our own heat capacities. For 19 oxide and nitride films the median was 0.8 too, but that range was 0.5 to 1.6, and it predicted the changes between one laboratory's films no better than assuming none. In–Zn and In–Ga–Zn oxides read 0.45 to 0.75, and no oxide of Hf or Zr could be checked. Other temperatures are nearly unchecked, and the cold values can be much lower still, as Si₃N₄'s was at 100 K.", "cautions": ["Some of these results are doubtful; see the notes after them."], "at_300_k_w_per_m_k": 0.802, "along_x_y_and_z_at_300_k_w_per_m_k": [0.79, 0.871, 0.745], "by_temperature_w_per_m_k": {"100 K": 0.425, "150 K": 0.57, "200 K": 0.674, "250 K": 0.749, "300 K": 0.802, "400 K": 0.869, "500 K": 0.906, "600 K": 0.928}, "notes_on_the_results": {"cautions": ["In this cell, some interpolated modes away from Γ are imaginary, and are left out."]}}, "dielectric_response": {"method": "Perturbation theory in r²SCAN+rVV10 by our DFT code, on a shifted 2×2×2 mesh, with the ions' part from the harmonic modes at Γ. One soft mode can dominate that part in a cell.", "known_error": "These weren't themselves checked against measurements. In 356 oxide cells both constants were a median 2% above those of a method in VASP, whose static constant erred by about 25% against measured oxides. That one was 1.6 to 1.8 times too high for five of nine films with much La or Zr, and only 0.4 to 0.6 of the four highest measured constants, those of Nb₂O₅, SrTa₂O₆, LaLuO₃ and a bismuth borate.", "electronic_dielectric_constant": 4.06, "static_dielectric_constant": 13.6, "mean_born_charges_e": {"Ga": 3.06, "O": -2.03, "Sn": 4.05}}, "run_times": ["r²SCAN+rVV10 relaxation, perturbation theory with a field and Allen–Feldman sums in our DFT code (102 atoms): 715 s on 16 vCPUs (AMD EPYC)."]}